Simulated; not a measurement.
{"material": "amorphous Hf₇₈Ba₁₁Si₁₁ oxide", "family": "optical oxide films and glasses", "design": {"base": "Hf", "second": "Si", "second_percent": 11, "third": "Ba", "third_percent": 11, "fourth": null, "fourth_percent": 0}, "nominal_atomic_percent": {"Ba": 3.81, "Hf": 26.99, "O": 65.4, "Si": 3.81}, "method": "One cell of this glass, which learned potentials quenched from the melt and DFT then relaxed. One cell's values scatter about the glass's. Springs kept the hot anions from pairing. So fast a quench leaves more disorder than a real glass has, and the composition may really crystallise or unmix. VASP then calculated the cells in r²SCAN+rVV10 at one k-point, without spin. A cell counts as relaxed if no force is over 0.15 eV/Å. A learned potential proposes how the ions follow a strain or a field, and directions in which it slides are pinned. That can leave one cell's modulus a fifth too high. The moduli are Voigt's averages, an upper bound. Neighbours are counted within 1.32 times the cation's usual distance to its three nearest anions, and their means are over the cations. The mean bond length averages each kind of bond's median. The formation energy is from the elements' crystals and molecules, whose runs had their own cutoff and k-meshes, with no correction. The electrons' responses are plain r²SCAN's. The spectrum is of independent electrons on a finer mesh, with the empty bands raised by HSE06's shift. Tauc's line is fitted where α is 30,000 to 200,000 per cm, and no gap is given where it ends well below the cells' lowest transitions. The index is at 633 nm, from ε∞ in a finite field, with that spectrum's dispersion.", "check_against_measurements": {"summary": "Against measurements on dense films and bulk glasses of oxides and oxynitrides, this method's mean error, and its root-mean-square error in a change, were: density 1% low and 5% (45 cases); Young's modulus 18% low and 21% (29 cases); index 1% high and 3% (34 cases); dielectric constant κ 3% low and 37% (76 cases); Tauc gap 13% low and 23% (31 cases, and 1 with no value). Over amorphous materials of all sorts, they were 1% high and 2% for 50 bond lengths, and 1% high and 13% for 53 coordination numbers. No formation energy or thermal conductivity was compared.", "properties": {"density": {"bar": "met", "least_change_taken_as_resolved": "12%"}, "Young's modulus": {"bar": "missed, with an error in a change of 21% (23% among films), against a bar of 11% and 64% for predicting no change", "least_change_taken_as_resolved": "26%"}, "refractive index": {"bar": "missed, with an error in a change of 4.1% among films, against a bar of 3.5% and 19% for predicting no change", "least_change_taken_as_resolved": "7%"}, "dielectric constant κ": {"bar": "missed, with an error in a change of 37% (45% among films), against a bar of 15% and 90% for predicting no change", "least_change_taken_as_resolved": "57%"}, "Tauc gap": {"bar": "missed, with an error in a change of 23%, against a bar of 9% and 39% for predicting no change", "least_change_taken_as_resolved": "26%"}, "mean bond length": {"bar": "missed, with an error in a change of 2.7% among films, against a bar of 2% and 22% for predicting no change", "least_change_taken_as_resolved": "4%"}, "mean coordination number": {"bar": "missed, with an error in a change of 13% (15% among films), against a bar of 10% and 69% for predicting no change", "least_change_taken_as_resolved": "17%"}}}, "atoms_in_the_cell": {"Ba": 4, "Hf": 27, "O": 66, "Si": 4}, "density_g_per_cm3": 8.154, "youngs_modulus_gpa": 118.986, "mean_coordination": 6.371, "mean_bond_length_angstrom": 2.206, "formation_energy_ev_per_atom": -3.605, "bulk_modulus_gpa": 109.223, "shear_modulus_gpa": 45.124, "failures": [], "structure_from_the_learned_potential": {"cubic_cell_side_angstrom": 11.043, "positions_angstrom": {"Ba": [[4.571, 4.932, 8.227], [10.039, 8.245, 4.281], [6.82, 5.387, 3.947], [5.43, 10.376, 1.141]], "Hf": [[9.989, 5.472, 1.625], [1.916, 10.687, 2.687], [10.228, 1.101, 3.855], [3.793, 0.875, 7.77], [4.472, 8.598, 8.532], [10.021, 4.223, 4.787], [10.836, 8.527, 8.617], [7.216, 1.912, 8.681], [4.655, 9.419, 5.192], [9.927, 9.812, 0.719], [1.965, 10.185, 10.356], [7.229, 4.437, 10.999], [2.629, 2.261, 0.042], [0.502, 4.848, 9.335], [1.435, 7.542, 1.168], [8.165, 5.382, 7.988], [7.716, 7.608, 0.331], [4.863, 2.947, 2.261], [6.756, 0.987, 4.679], [1.649, 3.355, 6.418], [1.841, 6.532, 6.632], [1.385, 10.208, 6.295], [0.085, 1.585, 9.061], [3.251, 6.242, 3.537], [8.189, 2.119, 1.64], [9.177, 0.225, 6.908], [3.663, 1.526, 4.776]], "O": [[3.29, 6.593, 1.306], [7.539, 1.579, 6.605], [5.402, 1.228, 8.786], [0.625, 8.601, 10.59], [1.325, 6.878, 3.007], [0.307, 6.714, 8.203], [2.671, 9.278, 1.207], [10.926, 11.002, 10.368], [0.566, 5.822, 0.218], [4.545, 2.321, 0.338], [3.013, 5.53, 5.368], [6.691, 3.651, 1.795], [9.754, 7.609, 1.195], [0.093, 0.538, 7.332], [0.236, 4.086, 2.872], [8.761, 0.101, 4.883], [3.853, 10.1, 9.69], [9.05, 8.742, 9.759], [5.777, 7.584, 1.007], [2.341, 3.12, 4.339], [6.668, 1.198, 2.54], [1.437, 9.571, 8.379], [7.544, 6.211, 9.866], [0.956, 1.537, 2.804], [2.112, 0.567, 0.778], [7.459, 2.241, 10.733], [9.18, 3.819, 0.844], [6.409, 8.676, 9.536], [2.074, 4.853, 7.982], [9.547, 0.571, 1.891], [0.309, 3.175, 7.888], [2.984, 10.373, 4.433], [8.095, 7.705, 7.64], [7.547, 7.689, 4.979], [8.818, 2.667, 3.617], [8.718, 4.716, 6.191], [10.925, 2.434, 5.236], [3.465, 7.264, 7.488], [2.215, 1.086, 6.209], [0.525, 5.016, 5.763], [6.429, 6.048, 6.814], [3.707, 1.128, 2.81], [1.294, 8.238, 5.789], [4.496, 4.806, 2.966], [3.529, 9.938, 7.023], [2.268, 1.135, 9.238], [5.396, 2.56, 4.316], [7.948, 9.555, 0.94], [9.181, 1.442, 8.673], [5.262, 5.146, 11.034], [9.626, 4.77, 9.143], [9.466, 5.725, 3.547], [2.561, 3.387, 1.747], [0.903, 3.108, 10.384], [0.325, 9.497, 2.102], [5.799, 8.647, 6.807], [5.036, 0.563, 5.939], [3.63, 2.801, 6.956], [4.085, 7.229, 9.984], [4.337, 7.762, 4.123], [7.908, 5.891, 1.341], [7.756, 10.385, 8.051], [6.058, 10.233, 4.118], [6.994, 3.912, 8.743], [10.115, 9.379, 6.93], [0.429, 10.63, 4.469]], "Si": [[7.765, 8.948, 8.726], [1.492, 3.089, 2.931], [6.935, 7.534, 6.41], [4.631, 6.619, 0.343]]}}, "structure_relaxed_by_dft": {"cubic_cell_side_angstrom": 11.001, "positions_angstrom": {"Ba": [[4.541, 4.857, 8.193], [10.002, 8.207, 4.266], [6.78, 5.353, 3.939], [5.404, 10.33, 1.168]], "Hf": [[9.977, 5.462, 1.646], [1.948, 10.659, 2.661], [10.186, 1.077, 3.831], [3.777, 0.806, 7.756], [4.447, 8.549, 8.481], [9.963, 4.186, 4.779], [10.788, 8.49, 8.588], [7.2, 1.942, 8.627], [4.642, 9.375, 5.15], [9.9, 9.783, 0.727], [1.976, 10.156, 10.31], [7.239, 4.436, 10.938], [2.652, 2.281, 10.991], [0.453, 4.82, 9.316], [1.413, 7.531, 1.165], [8.149, 5.401, 7.974], [7.688, 7.599, 0.347], [4.867, 2.922, 2.245], [6.746, 0.992, 4.649], [1.619, 3.315, 6.394], [1.812, 6.473, 6.624], [1.373, 10.143, 6.261], [0.079, 1.586, 9.037], [3.204, 6.186, 3.525], [8.158, 2.127, 1.627], [9.158, 0.24, 6.874], [3.672, 1.547, 4.797]], "O": [[3.266, 6.565, 1.322], [7.538, 1.62, 6.563], [5.374, 1.309, 8.721], [0.622, 8.566, 10.533], [1.262, 6.813, 2.985], [0.224, 6.655, 8.153], [2.693, 9.244, 1.179], [10.927, 10.969, 10.357], [0.558, 5.813, 0.205], [4.565, 2.326, 0.319], [2.979, 5.465, 5.357], [6.684, 3.659, 1.777], [9.738, 7.608, 1.203], [0.108, 0.541, 7.311], [0.23, 4.055, 2.862], [8.719, 0.076, 4.854], [3.846, 10.14, 9.552], [9.016, 8.755, 9.717], [5.757, 7.565, 1.025], [2.315, 3.089, 4.323], [6.6, 1.233, 2.514], [1.439, 9.528, 8.345], [7.526, 6.24, 9.826], [0.947, 1.511, 2.77], [2.173, 0.587, 0.765], [7.463, 2.249, 10.677], [9.171, 3.799, 0.885], [6.373, 8.659, 9.505], [2.042, 4.813, 7.984], [9.511, 0.567, 1.89], [0.248, 3.179, 7.858], [2.979, 10.321, 4.406], [8.074, 7.692, 7.606], [7.509, 7.665, 4.945], [8.758, 2.642, 3.629], [8.688, 4.701, 6.194], [10.879, 2.394, 5.23], [3.454, 7.19, 7.46], [2.223, 1.044, 6.204], [0.51, 4.983, 5.743], [6.399, 6.027, 6.806], [3.711, 1.125, 2.824], [1.289, 8.172, 5.753], [4.468, 4.777, 2.959], [3.503, 9.851, 6.964], [2.242, 1.149, 9.193], [5.397, 2.575, 4.328], [7.917, 9.543, 0.942], [9.141, 1.386, 8.66], [5.259, 5.152, 10.98], [9.519, 4.686, 9.202], [9.419, 5.7, 3.557], [2.567, 3.35, 1.727], [0.88, 3.094, 10.359], [0.365, 9.453, 2.077], [5.773, 8.613, 6.777], [5.037, 0.528, 5.926], [3.606, 2.77, 6.892], [4.029, 7.254, 9.978], [4.307, 7.7, 4.11], [7.909, 5.873, 1.334], [7.698, 10.356, 7.974], [6.037, 10.197, 4.062], [6.965, 3.931, 8.703], [10.104, 9.352, 6.893], [0.426, 10.581, 4.441]], "Si": [[7.724, 8.939, 8.689], [1.489, 3.058, 2.902], [6.907, 7.505, 6.381], [4.605, 6.609, 0.357]]}}, "run_times": ["melt and quench on the learned potential PET-MAD-S 1.6 (with VASP's single points, to correct its pressure), 6 runs (98 to 101 atoms): 4,189 to 13,715 s each on 4 vCPUs (AMD EPYC, Intel Xeon).", "r²SCAN+rVV10 relaxation in VASP, 6 runs (98 to 101 atoms): 394 to 1,651 s each on 16 vCPUs (AMD EPYC, Intel Xeon).", "r²SCAN response to a field in VASP, 4 runs (98 to 101 atoms): 1,567 to 3,409 s each on 16 vCPUs (AMD EPYC, Intel Xeon).", "r²SCAN+rVV10 force constants in VASP, 4 runs (98 to 101 atoms): 554 to 2,447 s each on 16 vCPUs (AMD EPYC, Intel Xeon).", "r²SCAN+rVV10 elastic constants in VASP, 5 runs (98 to 101 atoms): 842 to 4,617 s each on 16 vCPUs (AMD EPYC, Intel Xeon).", "HSE06 levels in VASP, 4 runs (98 to 101 atoms): 386 to 442 s each on 16 vCPUs (AMD EPYC).", "r²SCAN optical spectrum in VASP, 4 runs (98 to 101 atoms): 691 to 873 s each on 16 vCPUs (AMD EPYC).", "r²SCAN+rVV10 elastic constants in VASP, with no result: 931 s on 16 vCPUs (AMD EPYC)."]}